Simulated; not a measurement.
{"formula": "Ti5TaIn2", "space_group": "I4/mmm", "property": "magnetic moments under pressure", "method": {"name": "r²SCAN, from cells of slightly less and more volume with the shape and atoms relaxed, at 0 K", "program": "dft", "known_error": "In our tests of r²SCAN on three strongly magnetic metals, the net moment's fall with pressure was within 12% of the measured one in two of them, but three times too small in YFe₂, and in 29 crystals whose d ln m/d ln V was 1 or more, another meta-GGA found no magnetic order in half, and typically differed by a factor of two in the rest."}, "notes": ["The values leave out spin–orbit coupling.", "The remaining notes are on the crystal's structure and ground state.", "r²SCAN can give a metal moments that are too large, or that the real one lacks, and can choose the wrong order."], "values": {"log_moment_slope_with_log_volume": 3.51, "hydrostatic_bulk_modulus_GPa": 114}, "structure": {"cell": {"a": 4.74, "c": 13.028}, "sites": [["Ti", "2a", 0, 0, 0], ["Ti", "8g", 0, 0.5, 0.1155], ["Ta", "2b", 0, 0, 0.5], ["In", "4e", 0, 0, 0.2504]], "relaxed_in": "r²SCAN", "starting_structure": "a calculated one from the Alexandria database"}, "ground_state": {"method": "r²SCAN", "program": "dft", "energy_above_hull_meV_per_atom": 20, "magnetic_order": "antiferromagnetic"}, "notes_on_the_results": {"notes": ["With 2% less and more volume (steps of 0.02 in ln V), and the shape and atoms relaxed, in the same magnetic order, the pressure changes by +2.39 and −2.18 GPa, which is a bulk modulus of 114 GPa. Each 1% of volume changes a by 0.35% and c by 0.31%.", "The integral of the spin density's size, which is 0.43 μB per atom, changes by −6.16% when squeezed and by +7.89% when stretched, so d ln m/d ln V is 3.51."]}, "run_times": {"this_property": ["r²SCAN relaxation in a fixed cell, 5 runs (16 atoms, 324 k-points, spin-polarised): from 29 s to 2.1 min (both of those: 3 steps) on 16 vCPUs (Intel Xeon), summing to 5.9 min."]}}